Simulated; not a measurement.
{"formula": "Co13Zn3", "space_group": "Amm2", "property": "orbital make-up of the electronic states", "method": {"name": "r²SCAN, with Löwdin's projections of the states", "program": "our DFT code", "known_error": "In our tests on 61 crystals, our DFT code and VASP agreed within 0.05 eV on a centre and 1 point on a share nine times in ten, but another choice of orbitals often changes a share by 10 to 60% of itself, and typically moves a centre by 0.1 eV, or by 0.3 for an early metal's d and 0.7 for a metal's p."}, "notes": ["Our DFT code projects the states on free atoms' orbitals, made orthogonal by Löwdin's method, and our own script averages over energy, so counts and shares are approximate.", "A shell's centre is the mean energy of the middle 80% of its filled states, over all its element's atoms, and its marks are the means around their 10% and 90% points. Its count includes its share of the bonds, so a formally empty shell has one too.", "In our tests against measurement (in arXiv:1505.05245 and arXiv:2007.11150), r²SCAN put the d states of Zn and Cd 1.6 to 3.2 eV too high.", "Energies are from the Fermi level, and states are counted down to −12 eV, or −17 for Zn 3d. A shell may have gaps between its marks, so its centre is a mean and needn't be a level. Weight in a distant band can pull a mark far out, and the centre too.", "Densities of states are of both spins, and are converged to about 5%, except beside narrow peaks and in dips. Those at the Fermi level are averaged over about 0.1 eV, so beside a steep edge they take in its tail.", "The rest of the states lies in shells that aren't named, such as most elements' outer s, or in no orbital, as between the atoms. Most metals' empty p shells aren't projected on, so their neighbours' counts and shares take in part of that weight.", "The remaining notes are on the crystal's structure and ground state.", "r²SCAN puts the magnetic metals Cr, Fe and Co too low in energy beside many of their compounds, so one that has been made can seem unstable, most of all where that element is among its competing phases.", "r²SCAN can give a metal moments that are too large, or that the real one lacks, and can choose the wrong order."], "caution": "The crystal's structure or ground state is in some doubt; see the notes after the results.", "structure": {"cell": {"a": 5.68, "b": 8.008, "c": 8.011}, "sites": [["Co", "2a", 0, 0, 0.0183], ["Co", "2a", 0, 0, 0.5], ["Co", "2b", 0.5, 0, 0.5016], ["Co", "4c", 0.2482, 0, 0.2623], ["Co", "4d", 0, 0.2415, 0.2595], ["Co", "4e", 0.5, 0.2403, 0.258], ["Co", "8f", 0.2455, 0.2452, 0.5102], ["Zn", "2b", 0.5, 0, 1.0106], ["Zn", "4c", 0.2461, 0, 0.7565]], "relaxed_in": "r²SCAN", "starting_structure": "a calculated one from the Alexandria database"}, "values": {"filled_shells": {"Co 3d": {"electrons_per_atom": 7.8, "centre_eV": -3.12, "lower_mark_eV": -5.1, "upper_mark_eV": -1.2}, "Zn 3d": {"electrons_per_atom": 10.0, "centre_eV": -7.73, "lower_mark_eV": -8.1, "upper_mark_eV": -6.9}}, "states_at_the_fermi_level_per_eV_per_atom": 0.71, "mean_states_per_eV_per_atom_in_ranges_from_the_fermi_level": {"−1.5 to 0 eV": 0.62, "−0.3 to 0 eV": 0.63, "0 to 0.3 eV": 0.89, "0 to 1.5 eV": 1.07}, "shares_at_the_fermi_level_percent": {"Co 3d": 85, "the rest": 14}, "states_at_the_fermi_level_per_eV_per_atom_of_its_element": {"Co 3d": 0.75, "Zn 3d": 0.016}}, "ground_state": {"method": "r²SCAN", "program": "our DFT code", "energy_above_hull_meV_per_atom": 31, "magnetic_order": "ferromagnetic"}, "notes_on_the_results": {"notes": ["Within 1.5 eV of the Fermi level the density of states, per eV and atom and averaged over about 0.1 eV, is highest (1.51) at +0.70 eV. It stays above half of that from +0.08 to +1.23 eV. Within 1.5 eV of the Fermi level it is lowest (0.38) at −1.00 eV.", "The remaining notes are on the crystal's structure and ground state.", "The crystal's relaxation moved far from the starting structure."]}, "run_times": {"this_property": ["Our DFT code, r²SCAN single point with density of states (16 atoms, 294 k-points, 12×12×12 k-mesh for the density of states, spin-polarised): 7.1 min on 16 vCPUs (Intel Xeon)."]}}